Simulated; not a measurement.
{"formula": "Na2Dy2B2TeO10", "space_group": "P2_1/c", "property": "Bader charges", "method": {"name": "r²SCAN, with Bader's analysis of the density", "program": "our DFT code", "known_error": "In our tests on ten compounds of lanthanides with 4f in the core, our DFT code's charge on the lanthanide was 0.03 to 0.08 e higher than VASP's, and no other element's differed by more."}, "notes": ["Sites are numbered by element in the order of the structure's list, and are given only where an element's atoms differ by 0.05 e or more.", "A Bader charge is not an oxidation state: in a salt it's usually smaller, and in an alloy it also counts how the atoms share the space.", "Our own script averages the atoms' charges, and gives any maximum of the density on a bond between two like atoms of a non-metal or metalloid to those atoms.", "The values leave out spin–orbit coupling.", "The remaining notes are on the crystal's structure and ground state.", "Dy is calculated as trivalent, with its 4f electrons held in the core, so their moment and levels are left out. Its PAW file is pslibrary's, regenerated with an added f projector that was set by agreement with VASP.", "The gap in r²SCAN is usually too narrow, but the 4f levels that are left out, above all Pr's and Tb's, can really lie inside a wide gap, and make the real one narrower still.", "The ground state's values with spin–orbit coupling are our DFT code's without it, plus the changes that VASP finds in r²SCAN, since our DFT code can't add it with our PAW files that hold 4f electrons in the core."], "values": {"mean_charges_e": {"Na": 0.89, "Dy": 2.26, "B": 2.41, "Te": 3.43, "O": -1.46}, "charges_of_unlike_sites_e": {"O1": -1.33, "O2": -1.32, "O3": -1.58, "O4": -1.47, "O5": -1.58}, "mean_basin_volumes_Å3": {"Na": 8.7, "Dy": 13.3, "B": 1.5, "Te": 8.4, "O": 14.9}}, "structure": {"cell": {"a": 6.29, "b": 9.949, "c": 6.735, "beta": 103.93}, "sites": [["Na", "4e", 0.412, 0.11, 0.832], ["Dy", "4e", 0.1261, 0.6672, 0.0224], ["B", "4e", 0.337, 0.0997, 0.3708], ["Te", "2a", 0, 0, 0], ["O", "4e", 0.0089, 0.1493, 0.8235], ["O", "4e", 0.1589, 0.6162, 0.3636], ["O", "4e", 0.2005, 0.0605, 0.4903], ["O", "4e", 0.2914, 0.0591, 0.1631], ["O", "4e", 0.4825, 0.6745, 0.0587]], "relaxed_in": "r²SCAN", "starting_structure": "a calculated one from the Materials Project"}, "ground_state": {"method": "r²SCAN", "program": "our DFT code", "energy_above_hull_meV_per_atom": 0, "magnetic_order_without_4f_moments": "none"}, "run_times": {"this_property": ["Our DFT code, r²SCAN single point with Bader charges (34 atoms, 96 k-points): 29 s on 16 vCPUs (AMD EPYC)."]}}